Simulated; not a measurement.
{"formula": "NbV2Sn", "space_group": "P4/mmm", "property": "magnetic ground state among collinear orders", "method": {"name": "r²SCAN", "program": "dft", "known_error": "On metals of V to Ni other than oxides and halides in our tests, it told rightly whether a magnet has a net moment or is an antiferromagnet in 82 of 96, made strong magnets' net moments 14% too large on average, and gave moments to 13 of 22 that have no magnetic order. Its competing phases and elements may have used any of our builds. Put on one zero, their energies agreed within 0.13 meV per atom in nine of ten, but about one magnetic run in fifty ended in another state."}, "notes": ["The moments are spins alone, and a site's is that within a sphere whose radius is about 0.4 of its atom's shortest bond.", "The values with spin–orbit coupling rest on a further run, with no atom moved and the spins started along c. All the others leave it out.", "Plain r²SCAN's moments in the antiferromagnetic metals that we tested were about right where the measured ones are large, but 1 to 2 μB too high where those are about 2 μB or less. Plain r²SCAN also gives moments, small or large, to many metals that have no magnetic order.", "r²SCAN's large moments on V made several metals' volumes over 5% too large in our tests."], "caution": "Some of these results are doubtful; see the notes after them.", "values": {"magnetic_order": "antiferromagnetic", "kind_of_order_is_decided_in_this_method": true, "net_moment_μB_per_formula_unit": 0.0, "site_moments_μB": {"V": [1.72, -1.72]}, "with_spin_orbit": {"sizes_of_spin_moments_μB": {"V": 1.72}}, "without_it_on_the_same_k_points": {"sizes_of_spin_moments_μB": {"V": 1.72}}, "list_of_orders": [{"order": "the ground state's order (spins opposed in all of the V–V pairs at 2.72 Å, all at 3.22 Å and all at 3.34 Å)", "energy_meV_per_magnetic_atom": -77}, {"order": "spins opposed in all of the V–V pairs at 2.72 Å, all at 3.22 Å and none at 3.34 Å (1.2 μB on V)", "energy_meV_per_magnetic_atom": -32}, {"order": "spins opposed in none of the V–V pairs at 2.72 Å, all at 3.22 Å and none at 3.34 Å (0.7 μB on V)", "energy_meV_per_magnetic_atom": -4.1}, {"order": "parallel spins (0.5 μB on V)", "energy_meV_per_magnetic_atom": 0}]}, "structure": {"cell": {"a": 3.364, "c": 5.997}, "sites": [["Nb", "1a", 0, 0, 0], ["V", "2h", 0.5, 0.5, 0.2317], ["Sn", "1b", 0, 0, 0.5]], "relaxed_in": "r²SCAN", "starting_structure": "a calculated one from the Alexandria database"}, "ground_state": {"method": "r²SCAN", "program": "dft", "energy_above_hull_meV_per_atom": 61}, "notes_on_the_results": {"notes": ["By their coarse meshes of k-points, the list's energies can be several meV off.", "Spins are opposed in all of the V–V pairs at 2.78 Å and in all at 3.22 Å. The spins form alternating (112) layers, 1.9 Å apart.", "This is the lowest state found from 14 collinear starts. The list's distances and energies, per V, are from rougher runs with fewer k-points, on the structure relaxed from parallel spins. With the two compared states relaxed and with the full k-points, this state lies 89 meV per V below parallel spins. The list leaves out further states, from +5.3 up."]}}